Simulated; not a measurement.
{"property": "capture of carriers at a defect's level", "host": "wurtzite ZnO", "formula": "ZnO", "space_group": "P6_3mc", "defect": "Al on a site of Zn next to a vacancy of O", "symbol": "Al_Zn–v_O", "level": "(+2/+1)", "series": ["Capture at the levels of Al_Zn–v_O in wurtzite ZnO", "Capture at the (+2/+1) level of Al_Zn in wurtzite ZnO, alone and with a neighbouring defect", "Capture at the (+2/+1) level of v_O in wurtzite ZnO, alone and with a neighbouring defect"], "method": "Every value is calculated by DFT, and not measured, in our plane-wave PAW DFT code. Each is under its method's name: the screened hybrid HSE06; DD-r²SCAN, which is r²SCAN with a share of 1/ε∞ = 0.229 of unscreened exact exchange; the middle-range hybrid HISS; or plain r²SCAN, whose gap is too narrow. The cell has 140 sites, on r²SCAN's lattice, with one mean-value k-point and smooth cutoffs centred on 510 eV (HSE06 and HISS) and 540 eV (DD-r²SCAN and r²SCAN). Each charge's start came from a search of many sites, shapes and spins in r²SCAN and HSE06, on an earlier build. HSE06 relaxed those starts. To find two states that a downhill path joins, one charge's structure is then given the other charge and relaxed. Each method relaxed both states at those spins, and followed each along the line through the minima, with closed shells kept unpolarised. Lower electronic states were searched for at both minima's structures, and not at the other points. The points take a looser SCF tolerance than the default, which moved a test's energy by under 0.2 meV. Where the carrier leaves its orbital on the defect, the difference of the two curves is extended as a straight line. Levels have Kumagai and Oba's correction (Phys. Rev. B 89, 195205), and count from that method's own band edges. The ions beyond the cell are added, as a second vibration that a point charge displaces, to the relaxation energies, Huang–Rhys factors, light, barriers and cross-sections. Cross-sections follow Alkauskas, Yan and Van de Walle (Phys. Rev. B 90, 075202), on each method's anharmonic curves. All take HSE06's electron–phonon coupling with the bands within 26 meV of the edge, uncorrected for the cell's charge, and a point charge's Sommerfeld factor at HSE06's harmonic mean mass. That analysis is by our own code. There is no spin–orbit coupling, dispersion term, vibrational entropy or narrowing of the gap by vibrations.", "lab_check": {"result": "This kind missed most of the marks that were set before it was compared with measurements. Only its levels passed. The figures are HSE06's, mostly for Si, Ge and GaN, and no gate oxide or silicon nitride was checked.", "levels": "Passed in HSE06 and DD-r²SCAN, and missed in the other two. 55 of 57 were found, and missed by 0.13 eV on average (10% of the gap), and by up to 0.67. DD-r²SCAN's missed by 0.13, HISS's by 0.18 and r²SCAN's by 0.28. Differences within a host missed by 0.14 eV, which is 90% of their mean size, though those over 0.2 eV had the right sign in 93% of pairs. The only three in oxides (Ga₂O₃ and ZnO) were all about 0.4 eV too shallow (34 to 71% of their depth). HSE06's gaps of GaN and AlN are 8% too narrow, and the other hybrids' 5 to 16% too wide. Oxides' gaps may be further off.", "relaxation_energies": "Missed. 20 were too large by 0.17 eV on average (53% of the measured mean), as an offset and not a factor, and the other hybrids' were larger still. In GaN about 0.07 eV of that comes from how the measured ones are defined. Changes within a host were good to 28%, and those over 0.1 eV had the right sign in 96% of pairs. Ten phonon energies were 37% too low, largely as they leave out the ions beyond the cell.", "light": "Missed. All 16 energies were too low, by 0.45 eV on average (17%; DD-r²SCAN's missed by 12% and HISS's by 11%) and by up to 1.3 in ZnO, though changes over 0.2 eV within a host all had the right sign. Ten widths in GaN were within 11% on average, but their order was unreliable.", "cross_sections": "Missed badly. 30 of 44 got a value. The 16 that release under three times their relaxation energy were off by a median factor of 10, and by up to 10⁵. The other 14 were off by a median factor of about 6,000, and by up to 10¹⁰ or more, nearly all too low, as were all 7 at attractive centres.", "barriers": "Missed. The cross-sections' own had a value for only 11, which missed by 0.02 eV on average, or as much as their size. Of the 16 classical barriers on the curves, 8 were under 0.1 eV, and the rest were 0.12 to 2.3 eV. So a high barrier or a small cross-section here doesn't show that the real capture is slow."}, "known_error": "A random sample, of 69 levels of 25 defects, was repeated in HSE06 in a cell about twice as large, at one k-point. In gaps over 2 eV the levels moved by 0.3% of the gap on average, the relaxation energies by 1.5% of their mean and the barriers by 5% of theirs. In narrower gaps those were 1.3%, 7% and 27%, the last mostly in a few cases. Cross-sections typically moved under twofold, but at worst by over 10⁵ (in Ge). By the later, fuller set of those repeats, about one in nine distances between the minima, and one in seven Huang–Rhys factors, moved by 10% or more. Searching 26 crossings in all coordinates changed their barriers by about 20% of their mean, and lowered 5 by over 0.1 eV. In a small cell, VASP's HSE06 repeated 172 sums of the two relaxation energies to 0.3% of their mean in the wider gaps, and to 0.5% in the narrower. In one more it ended in another electronic state, and was 55% higher. A barrier that rests on an extended curve is rough. Searching 61 defects again, with three times the random moves, found a lower state at 7 of their 183 stable charges (4%).", "definitions": "Q is the mass-weighted distance along the straight line from the higher charge's minimum (x = 0) to the lower's (x = 1). A charge's relaxation energy is its energy at the other's structure above its own minimum. Its phonon energy is from the cell's curvature along Q about that minimum, and its Huang–Rhys factor counts the phonons in its relaxation. A barrier on the curves is the least classical energy at which the two states meet, with the carrier at its band's edge. Tunnelling or a crossing off the line can make a real activation energy far lower, and a repulsive centre's field adds to it. Marcus's is (released − λ)²/4λ, for the mean relaxation energy λ, where the two are within twofold. A capture is inverted if it releases more than the final charge's relaxation energy. Light's energies are vertical ones, between the level and that band's edge. They're given where they lie in the gap and both charges keep the carrier on the defect, and don't show that it glows. A width is at half height, for a Gaussian. It takes one vibration along the line for all those in the cell, and so is narrower than they would give wherever soft and stiff ones both take part. A cross-section is for direct capture by many phonons alone, into one final structure, and is the coefficient over √(3kT/m), with the density-of-states mass. It leaves out capture through excited or hydrogen-like states, other vibrations, Auger capture and light, so a real one can be far larger. The carrier is taken to be in its band, though many oxides trap holes by themselves. A host's atom between the sites, with an empty site beside it, has sometimes just swung aside by about 1 Å, with its bonds whole. A small v is a vacancy.", "notes_with_values_in_HSE06_unless_they_name_another_method": ["Some of these results are doubtful; see the notes after them."], "band_gap_eV": {"HSE06": 2.54, "DD-r²SCAN": 3.35, "HISS": 3.46, "r²SCAN": 1.26}, "level_above_valence_band_eV": {"HSE06": 1.44, "DD-r²SCAN": 1.97, "HISS": 2.09, "r²SCAN": 0.44}, "distance_between_the_minima_u½Å": {"HSE06": 4.74, "DD-r²SCAN": 4.97, "HISS": 4.98, "r²SCAN": 4.79}, "longest_move_of_an_atom_Å": {"HSE06": 0.32, "DD-r²SCAN": 0.34, "HISS": 0.34, "r²SCAN": 0.32}, "part_of_each_relaxation_energy_from_ions_beyond_the_cell_eV": 0.21, "states": [{"charge": 2, "net_spin_μB": 1, "structure_in_HSE06": "One Al lies 0.91 Å from a 4-fold site of Zn, with 4 O at 1.76 to 1.86 Å and 3 Zn at 2.72 Å. A 4-fold site of O is empty, 2.89 Å from the Al. Of the host's other atoms, these have drawn apart: O–Zn from 1.98 to 2.66 Å.", "relaxation_energy_eV": {"HSE06": 1.04, "DD-r²SCAN": 1.13, "HISS": 1.24, "r²SCAN": 0.81}, "phonon_energy_meV": {"HSE06": 15, "DD-r²SCAN": 16, "HISS": 17, "r²SCAN": 13}, "Huang_Rhys_factor": {"HSE06": 57.0, "DD-r²SCAN": 62.0, "HISS": 65.0, "r²SCAN": 49.0}}, {"charge": 1, "net_spin_μB": 0, "structure_in_HSE06": "One Al lies 0.91 Å from a 4-fold site of Zn, with 4 O at 1.76 to 1.87 Å and 3 Zn at 2.73 Å. A 4-fold site of O is empty, 2.88 Å from the Al. Of the host's other atoms, these have drawn apart: O–Zn from 1.98 to 2.65 Å.", "relaxation_energy_eV": {"HSE06": 0.95, "DD-r²SCAN": 1.01, "HISS": 1.1, "r²SCAN": 0.85}, "phonon_energy_meV": {"HSE06": 22, "DD-r²SCAN": 21, "HISS": 22, "r²SCAN": 21}, "Huang_Rhys_factor": {"HSE06": 37.0, "DD-r²SCAN": 40.0, "HISS": 43.0, "r²SCAN": 33.0}}], "electron_capture": {"reaction": "Al_Zn–v_O(+2) + e⁻ → Al_Zn–v_O(+1)", "centre": "attractive", "energy_released_eV": {"HSE06": 1.11, "DD-r²SCAN": 1.38, "HISS": 1.37, "r²SCAN": 0.82}, "barrier_rests_on_an_extended_curve_in": "HSE06, DD-r²SCAN and HISS", "barrier_on_the_curves_eV": {"HSE06": 0.01, "DD-r²SCAN": 0.05, "HISS": 0.03, "r²SCAN": 0.0}, "Marcus's_barrier_eV": {"HSE06": 0.0, "DD-r²SCAN": 0.02, "HISS": 0.01, "r²SCAN": 0.0}, "emitted_light_eV": {"HSE06": 0.16, "DD-r²SCAN": 0.37, "HISS": 0.28}, "absorbed_light_that_frees_the_carrier_eV": {"HSE06": 2.14, "DD-r²SCAN": 2.51, "HISS": 2.61}, "doubts_on_the_cross_section": "A value over 1.7e-13 cm² passes what s-wave scattering allows at 300 K, so it only shows that the capture is very fast.", "direct_multiphonon_cross_section_at_300_K_cm²": {"HSE06": 8.4e-12, "DD-r²SCAN": 3e-12, "HISS": 5.5e-12, "r²SCAN": 1e-11}, "its_range_among_the_hybrids_in_decades": 0.4, "in_HSE06": {"coupling_eV_per_u½Å": 0.14, "coupling_taken_at": "Al_Zn–v_O(+1)", "Sommerfeld_factor_at_300_K": 18.0, "coefficient_at_300_K_cm³_per_s": 0.0002, "cross_section_cm²": {"150 K": 1.6e-11, "450 K": 5.4e-12}, "its_activation_energy_near_300_K_eV": -0.03}}, "hole_capture": {"reaction": "Al_Zn–v_O(+1) + h⁺ → Al_Zn–v_O(+2)", "centre": "repulsive", "energy_released_eV": {"HSE06": 1.44, "DD-r²SCAN": 1.97, "HISS": 2.09, "r²SCAN": 0.44}, "barrier_on_the_curves_eV": {"HSE06": 0.05, "r²SCAN": 0.06}, "Marcus's_barrier_eV": {"HSE06": 0.05, "DD-r²SCAN": 0.19, "HISS": 0.18, "r²SCAN": 0.05}, "emitted_light_eV": {"HSE06": 0.4, "DD-r²SCAN": 0.84, "HISS": 0.85}, "its_width_at_0_K_eV": {"DD-r²SCAN": 0.41, "HISS": 0.43}, "absorbed_light_that_frees_the_carrier_eV": {"HSE06": 2.39, "DD-r²SCAN": 2.98, "HISS": 3.19}, "doubts_on_the_cross_section": "The coupling along the line is very weak, as it is where symmetry forbids it, so other vibrations, or a band just past the edge, may carry the capture. In HSE06 and r²SCAN the curves cross close to the minimum at which the coupling was taken, where a coupling that is linear in the move vanishes, so the cross-section may be off tenfold or more, mostly by being too small.", "direct_multiphonon_cross_section_at_300_K_cm²": {"HSE06": 3.6e-22, "DD-r²SCAN": 1.2e-23, "HISS": 1.9e-23, "r²SCAN": 5.3e-22}, "its_range_among_the_hybrids_in_decades": 1.5, "in_HSE06": {"coupling_eV_per_u½Å": 0.0009, "coupling_taken_at": "Al_Zn–v_O(+1)", "Sommerfeld_factor_at_300_K": 0.0015, "coefficient_at_300_K_cm³_per_s": 3.2e-15, "cross_section_cm²": {"150 K": 2.3e-23, "450 K": 1.3e-21}, "its_activation_energy_near_300_K_eV": 0.09}}, "agreement_between_methods": {"the_level_lies": {"in the gap's upper half": "HSE06, DD-r²SCAN and HISS", "in the gap's lower half": "r²SCAN"}, "the_lower_barrier_on_the_curves_is": {"neither, within 0.05 eV or both too high": "HSE06", "the electron's": "DD-r²SCAN, HISS and r²SCAN"}, "the_electron's_capture_is": {"inverted": "HSE06, DD-r²SCAN and HISS", "not inverted": "r²SCAN"}, "the_hole's_capture_is": {"inverted": "HSE06, DD-r²SCAN and HISS", "not inverted": "r²SCAN"}, "range_of_λ_among_the_hybrids_as_percent_of_its_mean": 16}, "atoms_in_HSE06": {"orbital_that_takes_the_carrier": "By Löwdin's projections at x = 0.5 and one k-point, which can make like atoms differ, it has 18% on Zn2 (mostly s), 18% on Zn1 (mostly s) and 18% on Zn3 (mostly s), and 7% on the half of the atoms that is furthest from the defect.", "bonds_and_near_distances_that_change_most_Å_from_+2_to_+1": ["Zn3–Zn2 3.270 → 2.733", "Zn3–Zn1 3.270 → 2.733", "Zn2–Zn1 3.251 → 2.727", "Zn3–Al1 4.048 → 3.834", "Zn2–Al1 4.032 → 3.823", "Zn1–Al1 4.031 → 3.822", "Zn3–O7 1.942 → 2.031", "Zn2–O6 1.941 → 2.029", "Zn1–O5 1.941 → 2.028"], "shortest_distances_between_a_vacancy's_neighbours_Å": ["Zn–Zn 3.25 → 2.73 (3.24 in the perfect crystal)", "Zn–Zn 3.27 → 2.73 (3.24 in the perfect crystal)", "Zn–Zn 3.27 → 2.73 (3.24 in the perfect crystal)", "Zn–Al 4.03 → 3.82 (3.21 in the perfect crystal)", "Zn–Al 4.03 → 3.82 (3.21 in the perfect crystal)", "Zn–Al 4.05 → 3.83 (3.21 in the perfect crystal)"], "columns": "atom | place at x = 0, in Å from the defect's middle | move to x = 1, in Å | moments at x = 0 and 1, in μB | Bader charges likewise", "nearest_atoms": ["Al1 | 0.00 0.00 -1.45 | 0.00 0.00 0.01 | 0.03 0.00 | 2.55 2.54", "O1 | 0.00 1.74 -1.17 | 0.00 0.00 -0.02 | 0.01 0.00 | -1.49 -1.50", "O2 | -1.51 -0.87 -1.17 | 0.00 0.00 -0.02 | 0.01 0.00 | -1.49 -1.50", "O3 | 1.51 -0.87 -1.17 | 0.00 0.00 -0.02 | 0.01 0.00 | -1.49 -1.50", "O4 | 0.00 0.00 -3.30 | 0.00 0.00 -0.01 | 0.00 0.00 | -1.46 -1.46", "Zn1 | -1.62 -0.94 2.12 | 0.26 0.16 -0.07 | 0.18 0.00 | 1.08 0.91", "Zn2 | 1.63 -0.94 2.12 | -0.26 0.16 -0.07 | 0.18 0.00 | 1.08 0.91", "Zn3 | 0.00 1.89 2.13 | 0.00 -0.31 -0.08 | 0.18 0.00 | 1.08 0.91", "O5 | -1.61 -0.94 4.06 | 0.00 0.00 -0.01 | 0.03 0.00 | -1.29 -1.30", "O6 | 1.61 -0.94 4.06 | 0.00 0.00 -0.01 | 0.04 0.00 | -1.29 -1.30", "O7 | 0.00 1.87 4.08 | 0.00 0.00 -0.01 | 0.03 0.00 | -1.29 -1.30"]}, "curves_in_HSE06": {"columns": "x | Q in u½Å | the cell's energy in eV above its own minimum, of Al_Zn–v_O(+2) | of Al_Zn–v_O(+1). Brackets mark a point that the curve leaves out, as one charge's electrons are changing their state there or before it, and a dash one that wasn't obtained.", "points": ["-2.99 | -14.16 | 2.725 | –", "-2.05 | -9.72 | 0.999 | –", "-1.11 | -5.28 | 0.397 | (1.528)", "-0.44 | -2.10 | 0.105 | (1.146)", "0.00 | 0.00 | 0.000 | 0.744", "0.25 | 1.19 | 0.043 | 0.486", "0.50 | 2.37 | 0.185 | 0.247", "0.75 | 3.56 | 0.441 | 0.070", "1.00 | 4.74 | 0.827 | 0.000", "1.36 | 6.47 | 1.661 | 0.199", "1.62 | 7.66 | (2.459) | 0.644", "1.86 | 8.84 | (3.361) | 1.455", "2.09 | 9.91 | – | 2.672"]}, "host_crystal": {"primitive_cell_Å": ["3.2354 0.0000 0.0000", "-1.6177 2.8020 0.0000", "0.0000 0.0000 5.2115"], "supercell_matrix": [[2, 4, -1], [1, -3, -1], [-4, -3, -1]], "nearest_image_Å": 12.4, "means_over_directions_in_r²SCAN": {"optical_permittivity": 4.36, "static_permittivity": 9.08, "mean_longitudinal_optical_phonon_meV": 70}, "masses_of_one_band_and_valley_in_HSE06": {"electron": {"density_of_states": 0.25, "harmonic_mean": 0.25}, "hole": {"density_of_states": 1.7, "harmonic_mean": 0.7}}}, "notes_on_the_results": {"notes_with_values_in_HSE06_unless_they_name_another_method": ["Al_Zn–v_O(+2) is never the lowest charge (a negative U), by at least 0.21 eV: +3 and +1 are equal at 1.65 eV from the valence band's edge.", "In the search for starts this pair at +2 and +1 lay above its separated parts at every Fermi level, so there it isn't bound, and would last only while they can't move."]}, "run_times": ["HSE06 relaxation and search for lower electronic states in our DFT code, 3 runs (139 atoms): 22 to 24 s each on one H100.", "HSE06 in our DFT code: both charges' relaxations, the points of both curves, and the searches for lower electronic states (139 atoms): 152 s on one H100.", "HSE06 relaxation of the perfect supercell, and band edges in the primitive cell, in our DFT code (140 atoms): 13 s on one H200.", "HSE06 electron–phonon couplings with the band edges in our DFT code (139 atoms): 115 s on one H100.", "DD-r²SCAN in our DFT code: both charges' relaxations, the points of both curves, and the searches for lower electronic states (139 atoms): 197 s on one H100.", "DD-r²SCAN relaxation of the perfect supercell, and band edges in the primitive cell, in our DFT code (140 atoms): 17 s on one H200.", "HISS in our DFT code: both charges' relaxations, the points of both curves, and the searches for lower electronic states (139 atoms): 247 s on one H100.", "HISS relaxation of the perfect supercell, and band edges in the primitive cell, in our DFT code (140 atoms): 26 s on one H200.", "r²SCAN in our DFT code: both charges' relaxations, the points of both curves, and the searches for lower electronic states (139 atoms): 675 s on 32 vCPUs (AMD EPYC 9755).", "r²SCAN relaxation of the perfect supercell, and band edges in the primitive cell, in our DFT code (140 atoms): 12 s on 32 vCPUs (AMD EPYC)."]}